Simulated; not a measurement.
{"formula": "Nb5Mo4Al", "space_group": "P4/mmm", "property": "electric field gradients and quadrupole couplings", "method": {"name": "r²SCAN", "program": "dft", "known_error": "In our tests on 74 crystals, 83 quadrupole couplings of various elements lay typically 10% from the measured ones, and within 25% four times in five, though small ones can be far off."}, "notes": ["The gradients are for atoms at rest. Vzz is the tensor's principal value of largest size. A coupling is the size of eQVzz/h, for the isotope's tabulated quadrupole moment Q (Stone, IAEA, INDC(NDS)-0833, 2021). A site's number counts its element's sites in the structure's order."], "caution": "Some of these results are doubtful; see the notes after them.", "structure": {"cell": {"a": 3.263, "c": 15.72}, "sites": [["Nb", "1a", 0, 0, 0], ["Nb", "2g", 0, 0, 0.2018], ["Nb", "2g", 0, 0, 0.3998], ["Mo", "2h", 0.5, 0.5, 0.102], ["Mo", "2h", 0.5, 0.5, 0.3066], ["Al", "1d", 0.5, 0.5, 0.5]], "relaxed_in": "r²SCAN", "starting_structure": "a calculated one from the Alexandria database"}, "values": {"sites": {"Nb1": {"Vzz_1e21_V_per_m2": -0.74, "asymmetry": 0.0, "isotope": "93Nb", "quadrupole_coupling_size_MHz": 5.71, "highest_NQR_line_MHz": 0.951}, "Nb2": {"Vzz_1e21_V_per_m2": null}, "Nb3": {"Vzz_1e21_V_per_m2": 1.08, "asymmetry": 0.0, "isotope": "93Nb", "quadrupole_coupling_size_MHz": 8.34, "highest_NQR_line_MHz": 1.39}, "Mo1": {"Vzz_1e21_V_per_m2": -1.4, "asymmetry": 0.0, "isotope": "95Mo", "quadrupole_coupling_size_MHz": 0.743, "highest_NQR_line_MHz": 0.223}, "Mo2": {"Vzz_1e21_V_per_m2": 0.34, "asymmetry": 0.0, "isotope": "95Mo", "quadrupole_coupling_size_MHz": 0.181, "highest_NQR_line_MHz": 0.054}, "Al": {"Vzz_1e21_V_per_m2": -0.86, "asymmetry": 0.0, "Vzz_axis": "along c (towards a neighbouring Mo)", "isotope": "27Al", "quadrupole_coupling_size_MHz": 3.05, "highest_NQR_line_MHz": 0.914}}}, "ground_state": {"method": "r²SCAN", "program": "dft", "energy_above_hull_meV_per_atom": 36, "magnetic_order": "none"}, "notes_on_the_results": {"notes": ["In 10²¹ V/m², Vzz comes out as +0.26 (asymmetry 0.00) at Nb2. That isn't given as a value, since it changes much with the k-points.", "By Löwdin's projections, Al's p orbital along the axis of Vzz holds 0.85 electrons, and the two across it 0.78 each on average. These counts move charge from anions to cations, so they compare only between sites with like neighbours, and to about 0.03 electron. In our tests an imbalance of under 0.2 electron followed the gradient poorly.", "At Nb1, Nb3, Mo1 and Mo2, a coarser mesh of k-points may change the gradient by up to a quarter, or by 0.04 × 10²¹ V/m² where it is small."]}, "run_times": {"this_property": ["r²SCAN single point with electric field gradients, 2 runs (10 atoms): 8 s (1,176 k-points) and 17 s (2,400 k-points) on 16 vCPUs (AMD EPYC).", "r²SCAN single point (10 atoms, 512 k-points): 24 s on 4 vCPUs (AMD EPYC).", "Together these used 8.3 vCPU-minutes."]}}